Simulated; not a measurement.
{"formula": "Hg2InF8", "space_group": "C2/m", "property": "band gap", "method": {"name": "HSE06, without phonons or spin–orbit coupling, but for the values that name the coupling", "program": "dft", "known_error": "We have no test on such magnets, and in our tests on 44 magnetic insulators of 3d metals HSE06 missed the measured gap by 0.7 eV on average."}, "notes": ["The least direct gap is taken within one spin.", "HSE06's band edges were sought on its k-mesh, at points where the ground state's bands lie at or near their edges, and where its own levels pointed to a narrower gap. So a place that symmetry doesn't fix is usually taken from those bands, and is only rough.", "That is with the moments along c, and is only an estimate, since a magnet's band edges may be other states in the two methods.", "Coordinates of k are in the reciprocal axes of the conventional cell.", "The remaining notes are on the crystal's structure and ground state.", "r²SCAN+rVV10 can choose the wrong magnetic order, or give one to a crystal that really has none."], "caution": "The crystal's structure or ground state is in some doubt; see the notes after the results.", "values": {"band_gap_eV": 0.82, "gap_type": "indirect, but nearly direct", "valence_top_at": "zone-boundary point k = (0.5, 0.5, 0)", "conduction_bottom_at": "near k = (0.5, 0, 0)", "least_direct_gap_eV": 0.83, "least_direct_gap_at": "zone-boundary point k = (0.5, 0.5, 0)", "band_gap_with_spin_orbit_eV": 0.84, "sizes_of_the_largest_moments_within_atomic_spheres_μB": {"F": 0.25, "Hg": 0.17}}, "structure": {"cell": {"a": 9.303, "b": 7.226, "c": 4.999, "beta": 105.28}, "sites": [["Hg", "4i", 0.3206, 0, 0.5526], ["In", "2a", 0, 0, 0], ["F", "4i", 0.1654, 0, 0.7955], ["F", "4i", 0.4373, 0, 0.2376], ["F", "8j", 0.1321, 0.187, 0.2734]], "relaxed_in": "r²SCAN+rVV10", "starting_structure": "a calculated one from the Alexandria database"}, "ground_state": {"method": "r²SCAN+rVV10", "program": "dft", "energy_above_hull_meV_per_atom": 76, "band_gap_eV": 0.15, "band_gap_with_spin_orbit_eV": 0.17, "magnetic_order": "ferromagnetic", "kind_of_order_is_decided_in_this_method": false}, "notes_on_the_results": {"notes": ["Both edges belong to the minority spin.", "The gap with spin–orbit coupling is HSE06's, plus the 0.02 eV that the coupling adds to the gap in r²SCAN+rVV10 on this structure.", "The coupling changes the ground state's gap by at most a third, and on average narrows its direct gaps by under a third of the least one, so the bands are taken not to be inverted by it.", "The remaining notes are on the crystal's structure and ground state.", "Started from a learned potential's guess instead, DFT relaxes the crystal into another form, with space group C2/m and 14.02 Å³ per atom, which is 11 meV per atom lower, and which the energy above the hull doesn't count.", "The magnetic order is undecided, since the lowest states are too close to rank with confidence.", "The gap depends on the order: in r²SCAN+rVV10 and on the same k-points, another state, with opposed spins and no net moment, has a gap that is 0.15 eV wider."]}, "run_times": {"this_property": ["HSE06 single point with band energies, 2 runs (11 atoms, 54 k-points, spin-polarised): 52 s (bands at 7 k-points) and 53 s (bands at 9 k-points) on 16 vCPUs (Intel Xeon)."]}}